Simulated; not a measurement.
{"formula": "V2CP", "space_group": "P6_3/mmc", "property": "vacancy", "of": {"defect": "P vacancy", "charge": 0}, "method": {"name": "r²SCAN supercell, relaxed in a fixed cell", "program": "dft", "known_error": "In 25 pure metals the vacancy's energy was 0.3 eV from the measured one on average and up to 1.1 eV off; no alloy or metallic compound was checked, and of magnetic compounds only two oxides, whose O vacancies were 0.3 and 0.9 eV too high."}, "notes": ["It is in a supercell of 96 atoms that repeats every 10.6 Å.", "In the compound the chemical potential of P is at most its element's, and wherever it is lower, the vacancy costs less by as much."], "structure": {"cell": {"a": 3.067, "c": 10.817}, "sites": [["V", "4f", "1/3", "2/3", 0.5984], ["C", "2a", 0, 0, 0], ["P", "2c", "1/3", "2/3", 0.25]], "relaxed_in": "r²SCAN", "starting_structure": "a calculated one from the Materials Project"}, "values": {"formation_energy_with_its_atom_put_in_its_element_eV": 1.8, "the_same_with_no_atom_moved_eV": 2.23, "element_as": "black P (space group Cmce; measured enthalpies usually start from red P or else from white P, which lies higher)", "change_of_net_moment_muB": 0.0}, "ground_state": {"method": "r²SCAN", "program": "dft", "energy_above_hull_meV_per_atom": 0, "magnetic_order": "none"}, "notes_on_the_results": {"notes": ["Relaxing moves the nearest atoms: 6 V by 0.07 Å outwards.", "A learned potential (PET-OMat) gave DFT its first guess, and found no other low minimum by pushing the atoms around this vacancy."]}, "run_times": {"this_property": ["The learned potential PET-OMat, relaxations of a supercell with a vacancy (95 atoms, 1 defect position): 48 s on 16 vCPUs (AMD EPYC).", "r²SCAN relaxation in a fixed cell, 2 runs (3×3×3 k-mesh): 53 s (95 atoms, 5 steps) and 71 s (96 atoms, 4 steps) on 16 vCPUs (AMD EPYC).", "r²SCAN single point, 4 runs (95 atoms): from 34 s (3×3×3 k-mesh) to 2.0 min (6×6×6 k-mesh) on 16 vCPUs (AMD EPYC), summing to 5.1 min.", "r²SCAN single point, 2 runs (8 atoms): 6 s (324 k-points) and 16 s (2,592 k-points) on 4 vCPUs (AMD EPYC).", "Together these used 2.2 vCPU-hours.", "Its runs, timed or not, include those on the perfect crystal, but not any shared ones behind its element's energy."]}}